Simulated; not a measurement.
{"formula": "Ca3Al2As4", "space_group": "C2/c", "property": "point defect", "of": {"defect": "Al on As's site", "site": ["As", "8f", 0.1115, 0.3294, 0.4763]}, "method": {"name": "HSE06 supercell at one k-point, with the atoms held where r²SCAN left them after a search in PBEsol, and corrected for its size", "program": "VASP 6.6.1, with our DFT code for the band gap and the permittivities, and pydefect 0.10.1 for the correction", "known_error": "This sort of defect wasn't checked systematically, but donors' levels deeper than 0.1 eV were 0.3 eV from measured ones on average, and anion vacancies' 0.5 eV."}, "notes": ["Only the nearest neighbours are listed, so longer bonds may be left out.", "The remaining notes are on the crystal's structure and ground state.", "The gap in r²SCAN is typically 20 to 30% too narrow, by our tests."], "caution": "Some of these results are doubtful; see the notes after them.", "structure": {"cell": {"a": 12.982, "b": 10.108, "c": 6.636, "beta": 90.79}, "sites": [["Ca", "4e", 0, 0.0988, 0.25], ["Ca", "8f", 0.1214, 0.372, 0.9758], ["Al", "8f", 0.2038, 0.1241, 0.5891], ["As", "8f", 0.1115, 0.3294, 0.4763], ["As", "8f", 0.1544, 0.088, 0.9381]], "relaxed_in": "r²SCAN", "starting_structure": "a calculated one from the Materials Project"}, "values": {"host_band_gap_eV": 1.73, "stable_charges": [2, 1, 0, -1, -2], "transition_levels": [{"charges": "+2/+1", "above_valence_band_eV": 0.12, "below_conduction_band_eV": 1.61}, {"charges": "+1/0", "above_valence_band_eV": 0.46, "below_conduction_band_eV": 1.27}, {"charges": "0/-1", "above_valence_band_eV": 0.58, "below_conduction_band_eV": 1.15}, {"charges": "-1/-2", "above_valence_band_eV": 1.17, "below_conduction_band_eV": 0.56}]}, "ground_state": {"method": "r²SCAN", "program": "our DFT code", "energy_above_hull_meV_per_atom": 0, "magnetic_order": "none"}, "notes_on_the_results": {"notes": ["Charges from +2 to −2 were calculated, in a supercell of 54 atoms whose images lie 10.1 Å apart. There, at one mean-value k-point, away from Γ, VASP relaxed 16 defect structures with PBEsol, and then, with r²SCAN, the best at each charge that the defect held. A relaxation stops, often at its first step in the second functional, once it is predicted to gain under 4 meV more in the first or 8 meV in the second, and that gain is counted. One that runs out of steps may have up to 50 meV left. The size correction (after Kumagai and Oba) uses a static permittivity of 14 to 24 by axis. Of two sites it is on the one that is lowest at a charge of −2, by 0.67 eV in PBEsol. Its other charges were started only there, and on another site its levels may differ.", "VASP then ran HSE06 on five of the defect's structures and on the perfect cell, with the atoms held. Those are the states that were stable in r²SCAN or might become so, and the hybrid hasn't tested any other charge. The valence-band top is the perfect cell's highest level, moved by r²SCAN's step from its k-point to the true top, and the gap of 1.7 eV is HSE06's by our DFT code.", "As the Fermi level rises through the gap, the defect's charge goes from +2 to +1, then 0, then −1, then −2. (+2/+1) lies 0.12 eV above the valence-band top and 1.61 eV below the conduction-band bottom. (+1/0) lies 0.46 eV above the valence-band top and 1.27 eV below the conduction-band bottom. (0/−1) lies 0.58 eV above the valence-band top and 1.15 eV below the conduction-band bottom. (−1/−2) lies 1.17 eV above the valence-band top and 0.56 eV below the conduction-band bottom.", "Counting from the valence-band top, the study from r²SCAN's energies, in the same gap, has (+2/+1) at 0.05 eV; (+1/−1) at 0.46 eV; (−1/−2) at 1.17 eV.", "At a charge of −2, it has 2 Al at 2.52 Å and 5 Ca at 2.97 to 3.22 Å, where As had 2 Al at 2.50 Å and 5 Ca at 3.02 to 3.35 Å. At a charge of −1, with one unpaired electron and 32% of the atoms' spin on one Al, it has 2 Al at 2.56 Å and 5 Ca at 3.01 to 3.39 Å, where As had 2 Al at 2.50 Å and 5 Ca at 3.02 to 3.35 Å. At a charge of 0, it has 2 Al at 2.52 to 2.63 Å and 4 Ca at 3.07 to 3.43 Å, where As had 2 Al at 2.50 Å and 5 Ca at 3.02 to 3.35 Å (of which 1 Ca is now 3.89 Å away), and lies 0.3 Å off the site. At a charge of +1, with one unpaired electron and 48% of the atoms' spin on one Al and one As, it has 2 Al at 2.56 to 2.79 Å, 1 As at 2.90 Å and 4 Ca at 3.15 to 3.32 Å, where As had 2 Al at 2.50 Å and 5 Ca at 3.02 to 3.35 Å (of which 1 Ca is now 4.45 Å away), and lies 0.8 Å off the site. At a charge of +2, it has 2 Al at 2.59 to 2.90 Å, 1 As at 2.73 Å and 4 Ca at 3.13 to 3.51 Å, where As had 2 Al at 2.50 Å and 5 Ca at 3.02 to 3.35 Å (of which 1 Ca is now 4.65 Å away), and lies 1.0 Å off the site.", "That near the valence-band top, and at so high a charge, (+2/+1) may not lie in the gap at all, given the error of the correction for the cell's size.", "The charge 0 is stable by only 0.06 eV, which is within this method's error, so it may not be stable at all.", "Another form of this crystal is 4 meV per atom lower, so this one may be unstable to a distortion that this supercell can't hold."]}, "run_times": {"this_property": ["Our DFT code, r²SCAN single point (18 atoms, 24 k-points): 9 s on 4 vCPUs (AMD EPYC).", "Our DFT code, HSE06 single point with band energies (18 atoms, 36 k-points, bands at 1 k-point): 2.3 min on 32 vCPUs (AMD EPYC).", "Our DFT code, r²SCAN single point with band energies (18 atoms, 50 k-points, bands at 4 k-points): 15 s on 4 vCPUs (AMD EPYC).", "Our DFT code, r²SCAN DFPT Γ-point phonons, permittivity and Born charges with their ground state (18 atoms, 54 k-points, further k-points of its own for the field's response): 3.0 min on 16 vCPUs (AMD EPYC).", "pydefect, finite-size charge corrections, 19 runs: 2 to 3 s each on 4 vCPUs (Intel Xeon), summing to 40 s.", "Its runs, timed or not, include those on the perfect crystal, and the semilocal search for the defect's structures."]}}